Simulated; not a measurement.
{"formula": "La2HAsO", "space_group": "I-4m2", "property": "band gap", "method": {"name": "HSE06, without phonons or spin–orbit coupling, but for the values that name the coupling", "program": "dft", "known_error": "In our tests on 27 semiconductors to which it gave under 1 eV, HSE06 missed the measured gap by 0.2 eV on average."}, "notes": ["The change that spin–orbit coupling makes to the gap is from HSE06 made self-consistent with it.", "In our tests on 16 gaps under 4 eV, HSE06 with the coupling was 0.2 eV narrower than measured on average, and it can be 1 eV narrower in an ionic crystal.", "Coordinates of k are in the reciprocal axes of the conventional cell."], "values": {"band_gap_eV": 0.47, "gap_type": "direct", "valence_top_at": "zone-boundary point k = (0, 0, 1)", "conduction_bottom_at": "zone-boundary point k = (0, 0, 1)", "least_direct_gap_eV": 0.47, "band_gap_with_spin_orbit_eV": 0.35, "least_direct_gap_with_spin_orbit_eV": 0.35}, "structure": {"cell": {"a": 3.912, "c": 12.716}, "sites": [["La", "4e", 0, 0, 0.3603], ["H", "2c", 0, 0.5, 0.25], ["As", "2a", 0, 0, 0], ["O", "2d", 0, 0.5, 0.75]], "relaxed_in": "r²SCAN", "starting_structure": "a calculated one from the Alexandria database"}, "ground_state": {"method": "r²SCAN", "program": "dft", "energy_above_hull_meV_per_atom": 52, "band_gap_eV": 0.24, "magnetic_order": "none"}, "run_times": {"this_property": ["HSE06 single point with band energies, 2 runs (5 atoms, 147 k-points): 18 s (bands at 3 k-points) and 19 s (bands at 2 k-points) on 16 vCPUs (Intel Xeon).", "r²SCAN+SOC single point with band energies (5 atoms, 147 k-points, with a search for the band edges over many further k-points): 11 s on 16 vCPUs (Intel Xeon).", "HSE06+SOC single point with band energies, 3 runs (5 atoms, 147 k-points): from 74 s (bands at 1 k-point) to 2.3 min (bands at 3 k-points) on 16 vCPUs (Intel Xeon), summing to 5.6 min.", "Together these used 1.7 vCPU-hours."]}}